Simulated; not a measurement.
{"formula": "CuSCN", "space_group": "Pbca", "property": "relaxed structure and ground state", "method": {"name": "revPBE", "program": "dft", "in_general": "The crystal is relaxed with density functional theory in a plane-wave PAW code, using revPBE, a GGA functional, with spin. DFT starts from a learned potential's guess (PET-MAD or PET-OMat) where that lies near the starting structure, and from the starting structure too where the guess goes far. A few collinear magnetic orders are tried wherever a moment survives, and the relaxation keeps the starting symmetry unless such an order lowers it. All this is at 0 K, for perfectly ordered crystals, without zero-point energy, spin–orbit coupling, a Hubbard U or long-range dispersion forces."}, "structure": {"cell": {"a": 6.862, "b": 11.098, "c": 7.394}, "sites": [["Cu", "8c", 0.1494, 0.186, 0.1539], ["C", "8c", 0.1397, 0.576, 0.7934], ["N", "8c", 0.1258, 0.0211, 0.2313], ["S", "8c", 0.1638, 0.7153, 0.8785]], "relaxed_in": "revPBE", "starting_structure": "a calculated one from the Materials Project", "before_relaxation": {"space_group": "Pbca", "cell": {"a": 6.659, "b": 11.005, "c": 7.223}, "sites": [["Cu", "8c", 0.1363, 0.1841, 0.1561], ["C", "8c", 0.1397, 0.5782, 0.7954], ["N", "8c", 0.118, 0.0194, 0.2319], ["S", "8c", 0.1738, 0.7165, 0.8825]]}}, "values": {"volume_Å3_per_atom": 17.6, "density_g_per_cm3": 2.87, "formation_energy_eV_per_atom": 0.223, "band_gap_eV": 2.33, "least_direct_gap_eV": 2.33, "magnetic_order": "none"}, "notes_on_the_results": {"notes": ["Relaxed CuSCN: space group Pbca, 32 atoms in the primitive cell, 17.60 Å³ per atom, 2.87 g/cm³", "Neighbours: Cu has 1 N at 1.92 Å and 3 S (1 at 2.37, 1 at 2.42 and 1 at 2.43 Å) [CuNS₃ tetrahedron, angles 104 to 115°]. C has 1 N at 1.18 Å and 1 S at 1.68 Å (N–C–S 179°). N has 1 C at 1.18 Å and 1 Cu at 1.92 Å (C–N–Cu 169°). S has 1 C at 1.68 Å and 3 Cu (1 at 2.37, 1 at 2.42 and 1 at 2.43 Å). The shortest Cu–Cu distance is 3.71 Å.", "Formation energy: 0.223 eV per atom, from fcc Cu (space group Fm-3m), graphite (space group P6_3/mmc), N₂ molecules and orthorhombic S₈ (space group Fddd).", "Magnetism: no moments survive from a start with parallel spins.", "Band gap (revPBE): 2.33 eV, direct, at Γ."]}, "run_times": {"this_calculation": ["The learned potential PET-MAD, first guess at the structure, which DFT may not use (32 atoms): 11 s on 4 vCPUs (Intel Xeon).", "revPBE single point, 2 runs (32 atoms): 36 s (24 k-points, spin-polarised) and 36 s (72 k-points) on 4 vCPUs (AMD EPYC).", "revPBE relaxation (32 atoms, 24 k-points, 6 steps): 16 s on 16 vCPUs (AMD EPYC).", "revPBE single point with band energies (32 atoms, 18 k-points, bands at 54 k-points): 15 s on 16 vCPUs (AMD EPYC).", "revPBE single point with band energies (32 atoms, 18 k-points, bands at 4 k-points): 17 s on 4 vCPUs (AMD EPYC).", "Together these used 15 vCPU-minutes."]}}